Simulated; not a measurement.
{"formula": "Mg2GaTaN4", "space_group": "Pmn2_1", "property": "relaxed structure and formation energy", "method": {"name": "r²SCAN", "program": "dft", "known_error": "On compounds other than oxides and halides in our tests, it missed measured formation enthalpies by 0.06 eV per atom and volumes by 1.6% on average. Its competing phases and elements may have used one too. Put on one zero, their energies agreed within 0.13 meV per atom in nine of ten, but about one magnetic run in fifty ended in another state."}, "notes": ["A learned potential took the relaxation's first steps, and DFT finished it. No distortion of lower symmetry was looked for, except any that an order of spins or orbitals brings, so the crystal may be unstable against one.", "The values with spin–orbit coupling rest on a further run, with no atom moved. All the others leave it out.", "The hull is built from a list of measured and predicted phases of these elements, in the same method. Most of those were relaxed by a learned potential and then loosely by DFT, which in a few left the potential's cell as it was.", "In our tests the cohesive energies of 22 transition metals missed by 0.4 eV per atom on average, and a compound carries its elements' errors in proportion.", "A label such as N1 counts that element's sites, in the structure's order.", "The formation energy is relative to hcp Mg, α-Ga, bcc Ta and N₂ molecules.", "Our list of phases has no other structure of this formula, so none was compared.", "The gap in r²SCAN is typically 20 to 30% too narrow, by our tests."], "values": {"formation_energy_eV_per_atom": -1.094, "energy_above_hull_meV_per_atom": 62, "cohesive_energy_eV_per_atom": 5.27, "band_gap_eV": 3.58, "gap_is_direct": false, "least_direct_gap_eV": 3.71, "density_g_per_cm3": 5.84, "volume_Å3_per_atom": 12.64, "magnetic_order": "none", "formation_energy_with_spin_orbit_eV_per_atom": -1.093, "band_gap_with_spin_orbit_eV": 3.55, "least_direct_gap_with_spin_orbit_eV": 3.67, "dimensions_of_bonding": 3, "is_polar": true, "nearest_neighbours_Å": {"Ta–N": 1.93, "Ga–N": 1.96, "Mg–N": 2.06}, "neighbours": {"Mg": "4 N at 2.06 to 2.11 Å [MgN₄ tetrahedron, angles 106 to 116°]", "Ga": "4 N at 1.96 Å [GaN₄ tetrahedron, angles 107 to 116°]", "Ta": "4 N (2 at 1.93 and 2 at 1.96 Å) [TaN₄ tetrahedron, angles 107 to 114°]", "N1": "1 Ta at 1.93 Å, 1 Ga at 1.96 Å and 2 Mg at 2.06 Å", "N2": "1 Ta at 1.93 Å, 1 Ga at 1.96 Å and 2 Mg at 2.08 Å", "N3": "1 Ta at 1.96 Å, 1 Ga at 1.96 Å and 2 Mg at 2.09 and 2.11 Å"}, "shortest_distances_of_other_pairs_Å": {"Mg–Ga": 3.21, "Mg–Ta": 3.23, "Ga–Ta": 3.24, "Mg–Mg": 3.26}, "lowest_mixture_of_other_formulas": [{"formula": "Mg2TaN3", "space_group": "C2/m", "share_of_atoms": 0.75, "formation_energy_eV_per_atom": -1.323, "structure_is_by_analogy": true}, {"formula": "GaN", "space_group": "P6_3mc", "share_of_atoms": 0.25, "formation_energy_eV_per_atom": -0.653, "structure_is_from": "the Materials Project"}], "energy_above_that_mixture_meV_per_atom": 62}, "structure": {"cell": {"a": 6.621, "b": 5.839, "c": 5.23}, "sites": [["Mg", "4b", 0.2497, 0.1668, 0], ["Ga", "2a", 0, 0.3329, 0.4935], ["Ta", "2a", 0, 0.6603, 0.9943], ["N", "2a", 0, 0.3493, 0.1199], ["N", "2a", 0, 0.6479, 0.6251], ["N", "4b", 0.2484, 0.8201, 0.096]], "relaxed_in": "r²SCAN", "before_relaxation": {"source": "a calculated one from the Alexandria database", "space_group": "Pmn2_1", "cell": {"a": 6.674, "b": 5.885, "c": 5.286}, "sites": [["Mg", "4b", 0.2498, 0.1674, 0], ["Ga", "2a", 0, 0.3331, 0.4941], ["Ta", "2a", 0, 0.6608, 0.9948], ["N", "2a", 0, 0.35, 0.1208], ["N", "2a", 0, 0.6481, 0.6268], ["N", "4b", 0.2481, 0.8207, 0.097]]}}, "notes_on_the_results": {"notes": ["Through its 4 N, Mg shares corners with 4 Mg (Mg–N–Mg 102 to 106°), 4 Ga and 4 Ta. Through its 4 N, Ga shares corners with 8 Mg and 4 Ta. Through its 4 N, Ta shares corners with 8 Mg and 4 Ga.", "No moments survive from a start with parallel spins.", "The band gap is indirect, from a point near k = (0, 0, 0.4) to a point near k = (0, 0.2, 0). The least direct gap lies at a point near k = (0, 0.25, 0). Here k is in the reciprocal axes of the conventional cell."]}, "run_times": {"relaxation_and_ground_state": ["The learned potential PET-MAD, first guess at the structure, which DFT may not use (16 atoms): 15 s on 4 vCPUs (AMD EPYC).", "r²SCAN single point, 3 runs (16 atoms): from 8 s (36 k-points) to 22 s (200 k-points) on 4 vCPUs (AMD EPYC), summing to 45 s.", "r²SCAN relaxation (16 atoms, 48 k-points, 5 steps): 16 s on 4 vCPUs (AMD EPYC).", "r²SCAN single point with band energies (16 atoms, 48 k-points, bands at 92 k-points): 8 s on 16 vCPUs (AMD EPYC).", "r²SCAN single point with band energies, 2 runs (16 atoms, 48 k-points): 8 s (bands at 6 k-points) and 12 s (bands at 25 k-points) on 4 vCPUs (AMD EPYC).", "r²SCAN+SOC single point with band energies (16 atoms, 36 k-points, bands at 16 k-points): 17 s on 16 vCPUs (AMD EPYC).", "Together these used 13 vCPU-minutes."]}}